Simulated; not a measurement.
{"formula": "Na2LaCeSe4", "space_group": "P2/m", "property": "band gap", "method": {"name": "HSE06, without phonons or spin–orbit coupling", "program": "dft", "known_error": "We have no test on such magnets, and in our tests on 44 magnetic insulators of 3d metals HSE06 missed the measured gap by 0.7 eV on average."}, "notes": ["Whether the gap is direct is judged in the zone of the magnetic cell, which is twice as large as the crystal's primitive cell and folds its bands.", "The remaining notes are on the crystal's structure and ground state.", "r²SCAN leaves the 4f electron of trivalent Ce at the Fermi level, which can make an insulator a metal. A partly filled 4f shell has several states in r²SCAN, and a calculation can end in one that is up to 0.1 eV per atom above the lowest.", "r²SCAN+rVV10 can choose the wrong magnetic order, or give one to a crystal that really has none."], "caution": "Some of these results are doubtful; see the notes after them.", "structure": {"cell": {"a": 7.285, "b": 4.327, "c": 7.494, "beta": 110.07}, "sites": [["Na", "1a", 0, 0, 0], ["Na", "1f", 0, 0.5, 0.5], ["La", "1e", 0.5, 0.5, 0], ["Ce", "1g", 0.5, 0, 0.5], ["Se", "2m", 0.2583, 0, 0.7503], ["Se", "2n", 0.2594, 0.5, 0.2554]], "relaxed_in": "r²SCAN+rVV10", "starting_structure": "a calculated one from the Alexandria database"}, "values": {"band_gap_eV": 2.86, "gap_type": "direct", "least_direct_gap_eV": 2.86}, "ground_state": {"method": "r²SCAN+rVV10", "program": "dft", "energy_above_hull_meV_per_atom": 0, "band_gap_eV": 1.0, "magnetic_order": "antiferromagnetic", "kind_of_order_is_decided_in_this_method": false}, "notes_on_the_results": {"notes": ["HSE06's result is from a start with the d or f orbitals filled another way.", "From the usual start a spin shrank or turned over, and the run ended within 1 meV per atom of it, with no atom moved.", "The remaining notes are on the crystal's structure and ground state.", "The magnetic order is undecided, since the lowest states are too close to rank with confidence.", "The gap depends on the order: in r²SCAN+rVV10 and on the same k-points, another state, with a net moment of 1.0 μB per formula unit, has a gap that is 0.07 eV narrower."]}, "run_times": {"this_property": ["HSE06 single point with band energies, 2 runs (16 atoms, 20 k-points, bands at 9 k-points, spin-polarised): 6.9 to 18 min each on 16 vCPUs.", "PBEsol+U single point, 2 runs (16 atoms, 6 k-points, spin-polarised): 10 to 18 s each on 4 vCPUs.", "PBEsol+U search for the lowest filling of the orbitals (16 atoms, 6 k-points, spin-polarised, light settings): 34 s on 4 vCPUs (AMD EPYC).", "Together these used 6.7 vCPU-hours."]}}